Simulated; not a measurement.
{"formula": "ZnBeSe2", "space_group": "I-42d", "property": "barrier to an atom's migration", "of": {"atom": "Se", "mechanism": "interstitial", "path": "the easiest that leads in all three directions"}, "method": {"name": "r²SCAN in a supercell, on paths from nudged elastic bands in the learned potential PET-MAD", "program": "The DFT code, with UPET 0.3.1 and ASE 3.30 for the paths", "known_error": "For insulators' own interstitials we have compared only four barriers with measurements, and plain r²SCAN was 0.2 to 0.4 eV too low for F in three fluorites, and 0.06 for Ag in AgBr."}, "notes": ["The barrier is the least energy, above the lowest form of one isolated interstitial, at which the hops that were found join into one network in three directions. The energy to make the interstitial, its binding to other defects, and zero-point motion are left out.", "The supercell has 64 atoms and repeats every 10.9 Å, with the crystal's lattice held. The supercell is neutral, but its interstitial may pass charge to the crystal's bands, and a real one may be charged.", "The potential's own figures, the hops' lengths, the neighbours at the saddle and the size corrections come from structures that the learned potential PET-MAD relaxed and DFT didn't. The potential was trained on r²SCAN.", "Each energy has its own size correction, for the strain between the defect and its periodic copies, which the potential finds in a cell of 320 atoms.", "For such a defect a potential can be much farther from DFT than for a simple ion in a salt.", "The search follows a limited number of forms and hops, and can miss a lower path.", "Fixed settings of the search for hops, unless a run says otherwise: BFGS relaxes the defect's forms to 0.015 eV/Å or for 150 steps, whichever comes first. Each hop is first relaxed halfway along, in up to 5 of the roomiest ways past the atoms in between. Only hops that may bear on a barrier, and a few more, get a band, by one of those ways. Another way gets one only if its middle lies below that band's top, so a lower way can be missed. A band starts with 5 to 9 images between its ends, and has springs of 1 eV/Å² and the improved tangent. FIRE moves it to 0.3 eV/Å or for 25 steps, and then, with its top image climbing and looser limits for the others, to 0.04 eV/Å or for 80 steps. A band that passes a resting place is split there. A top image that hasn't settled is then moved on its own, by BFGS. A hop is given up if its ends relax to other places, if over 0.12 eV/Å is left on its top image, or if an atom jumps over 2.2 Å between images. In a larger cell BFGS relaxes each form and saddle to 0.01 eV/Å or for 110 steps, with a saddle kept from moving along its unstable mode, or along its band if none is found. It counts as lost there if its fastest atom's distance to one of its 4 nearest neighbours changes by over 0.3 Å. Any band still running 120 minutes into the search is stopped, and so is any relaxation at 180 minutes.", "Fixed settings of the denser bands in PET-MAD: up to 12 hops that still have no saddle, and may decide the easiest path or the barrier that was asked for, get such bands from two starts, and keep the lower. Those have 7 to 35 images between their ends, whatever number the run has set, and springs of 5 eV/Å². FIRE moves them whole for up to 250 steps, and only then do their top images climb, by BFGS. They are given up 220 minutes into the search, and in this potential the search's other two limits on time are 180 minutes longer than usual.", "Fixed settings of DFT's correction of a hop: it takes up to 10 quasi-Newton steps, which start from the potential's force constants and move no atom over 0.2 Å. They end once the next is predicted to change the energy by under 0.02 eV, or 0.06 after the last that is allowed, and that change is added. A saddle whose first forces reach 0.15 eV/Å (rms) is also tested by a step off it, if any step is left.", "The remaining notes are on the crystal's structure and ground state.", "The gap in r²SCAN is typically 20 to 30% too narrow, by our tests."], "structure": {"cell": {"a": 5.434, "c": 10.711}, "sites": [["Zn", "4a", 0, 0, 0], ["Be", "4b", 0, 0, 0.5], ["Se", "8d", 0.2815, 0.25, 0.125]], "relaxed_in": "r²SCAN", "starting_structure": "a calculated one, made by putting other elements into a structure from the Materials Project or the Crystallography Open Database and relaxing it with the learned potential PET-OMat"}, "values": {"barrier_in_all_three_directions_eV": 0.26, "hops_calculated_in_DFT": [{"between": "form A and form B", "atoms_move_by_Å": [1.24, 1.17, 1.02], "saddle_above_the_lowest_form_eV": 0.14}, {"between": "form A and form B", "length_Å": 1.58, "saddle_above_the_lowest_form_eV": 0.26}, {"between": "form B and form D", "length_Å": 1.68, "saddle_above_the_lowest_form_eV": 0.32}, {"between": "form B and form D", "atoms_move_in_step": false, "atoms_move_by_Å": [1.48, 0.88], "saddle_above_the_lowest_form_eV": 0.33}, {"between": "form B and form B", "atoms_move_by_Å": [2.44, 1.02, 1.02], "saddle_above_the_lowest_form_eV": 0.36}], "energy_above_the_lowest_form_eV": {"form A": 0.0, "form B": 0.05, "form D": 0.14}, "neighbours_of_the_atom_that_moves_farthest": {"at_the_limiting_saddle": "1 Be at 2.10 Å and 1 Zn at 2.45 Å", "nearest_other_atom_there": "Se at 2.28 Å", "nearest_Be_there_had_they_not_moved": "1.72 Å"}, "size_correction_in_the_barrier_eV": -0.07, "by_the_learned_potential_alone": {"barrier_in_all_three_directions_eV": 0.3, "energies_along_the_limiting_hop_without_size_correction_eV": [0.01, 0.09, 0.26, 0.37, 0.28, 0.12, 0.06], "limiting_hop_bows_by_Å": 0.3}}, "ground_state": {"method": "r²SCAN", "program": "dft", "energy_above_hull_meV_per_atom": 10, "magnetic_order": "none"}, "notes_on_the_results": {"notes": ["As the potential relaxes it, without DFT, the interstitial can rest in several forms. Form A is a pair of Se atoms 2.36 Å apart, in place of one on a site of Se. Form B, which is 0.02 eV higher, is a pair of Se atoms 2.33 Å apart, in place of one on a site of Se. Form C, which is 0.18 eV higher, is a pair of Se atoms 2.31 Å apart, in place of one on a site of Se. Form D, which is 0.23 eV higher, is a pair of Se atoms 2.30 Å apart, in place of one on a site of Se.", "For the lowest interstitial, the limiting saddle, 1 of the other forms and 1 of the other saddles, DFT's energy is that of a structure which the potential relaxed and DFT didn't, since DFT's forces on it were already small.", "The interstitial and the saddle were both started with a spin, and ended with none.", "On the potential's interstitial and saddle, r²SCAN found forces of 0.06 eV/Å (rms), for which the change from relaxing, under 0.02 eV, was only estimated.", "Of 40 candidate hops, the potential has a finished band for 24. The search dropped 10 of the 40 beforehand, for lying over about 5 eV halfway or for sliding to another resting place. With no correction for the cell's size, it has the limiting hop's top at 0.37 eV. The lowest hops that this calculation left to the potential are one from form D to form C, of 0.78 Å, with its top at 0.28 eV; one from form A to form C, of 1.43 Å, at 0.35 eV; one from form D to form C, in which 3 atoms move together, by 1.60, 1.33 and 1.23 Å, at 0.38 eV. Those with no finished band include one from form B to form C, in which 3 atoms move, by 1.39, 1.17 and 1.02 Å, whose roughly relaxed middle lies at 0.77 eV.", "No barrier is given for the easiest path, since one candidate hop's saddle wasn't reached or wasn't sought, and the learned potential's rough energy halfway along it, 0.35 eV in this supercell, leaves open that this hop gives a lower path, once 0.16 eV is allowed for that energy's error.", "In the supercell the potential has 0.36 eV for the saddle that limits its own easiest path, and on the same structures, with no atom moved, a second potential, PET-OMat, has 0.29 eV."]}, "run_times": {"this_property": ["The learned potential PET-MAD, relaxations and nudged elastic bands for an interstitial's hops, then single points of the smaller cell in PET-OMat (65 atoms, at least 24 paths, minima and saddles relaxed again with 321 atoms): 90 min on 16 vCPUs (AMD EPYC).", "The learned potential PET-MAD, finite-difference Hessian to precondition DFT's steps, 8 runs (65 atoms): 49 to 61 s each on 4 vCPUs (AMD EPYC), summing to 7.5 min.", "r²SCAN single point, 12 runs (65 atoms, 1 k-point, spin-polarised): 42 to 60 s each on 4 vCPUs (AMD EPYC), summing to 10 min.", "Together these used 25 vCPU-hours."]}}